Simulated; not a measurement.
{"formula": "NbCr2", "space_group": "Fd-3m", "property": "an error bar on a formation energy", "method": {"name": "BEEF-vdW's ensemble, starting from the crystal as relaxed in r²SCAN", "program": "VASP 6.6.1", "settings": {"compare": "elements"}, "run_in": "BEEF-vdW", "as_run": ["Energies in BEEF-vdW, by VASP. Each spread is one standard deviation over its ensemble of functionals, with the structures and densities held.", "The crystal was relaxed again in BEEF-vdW, without spin, as its ground state had no moments, and its volume grew by 1.8%."], "by_quantity": ["formation energy: BEEF-vdW, with its ensemble's spread"], "in_general": "The crystal, its elements and competing phases are relaxed in BEEF-vdW, which has an ensemble of variants (Wellendorff et al., 2012). All variants are GGAs with the same dispersion, so their spread misses shared errors. Of our 124 nonmagnetic compounds, 65% had a measured enthalpy within one spread. BEEF-vdW's formation enthalpies averaged 0.18 eV per atom too shallow for insulators, 0.12 for carbides, nitrides and borides, and about right for intermetallics. VASP gives the energies, their parts, forces and stresses, and ASE makes the ensemble's members from the parts. Our own scripts step the structures to their minima, take differences between phases, and work out the members' spread and shares."}, "notes": ["Energies in BEEF-vdW, by VASP. Each spread is one standard deviation over its ensemble of functionals, with the structures and densities held.", "It wasn't set against any competing phase."], "values": {"formation_energy_in_BEEF-vdW_in_eV_per_atom": -0.014, "spread_of_the_formation_energy_over_BEEF-vdW's_ensemble_in_eV_per_atom": 0.082}, "structure": {"origin_choice": 2, "cell": {"a": 6.914}, "sites": [["Nb", "8a", 0.125, 0.125, 0.125], ["Cr", "16d", 0.5, 0.5, 0.5]], "relaxed_in": "r²SCAN", "starting_structure": "a measured one from the Crystallography Open Database"}, "notes_on_the_results": {"notes": ["The crystal was relaxed again in BEEF-vdW, without spin, as its ground state had no moments, and its volume grew by 1.8%.", "Formation energy: −0.014 eV per atom, with a spread of 0.082, from bcc Nb (space group Im-3m) and antiferromagnetic bcc Cr (space group Im-3m)."], "on_the_method": {"uncertainty_of_the_calculation": {"formation energy": "0.08 eV per atom"}}}, "run_times": {"this_calculation": ["VASP, BEEF-vdW single point, 2 runs (6 atoms): 18 s (4×4×4 k-mesh, light settings) and 78 s (8×8×8 k-mesh) on 16 vCPUs.", "The learned potential PET-OMat, finite-difference Hessian to precondition DFT's relaxation (6 atoms): 10 s on 4 vCPUs (AMD EPYC).", "VASP, BEEF-vdW relaxation (6 atoms, 6×6×6 k-mesh, 3 steps): 3.8 min on 16 vCPUs (AMD EPYC).", "VASP, BEEF-vdW single point with its error ensemble, 3 runs: from 22 s (1 atom, 19×19×19 k-mesh) to 56 s (6 atoms, 8×8×8 k-mesh) on 16 vCPUs, summing to 1.9 min.", "Together these used 2.0 vCPU-hours."]}}